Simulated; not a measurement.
{"molecule": "MoCpH(CO)", "what": "How carbonyl(cyclopentadienyl)hydridomolybdenum ionises, takes up an electron and breaks into ions, in the gas", "formula": "C6H6MoO", "ligands": {"Cp": "cyclopentadienyl", "CO": "carbonyl"}, "about": "Each species is calculated as one molecule in vacuum, in its lowest form found. Molecules are chosen to fill series, and some have never been made.", "series": ["The ions of MCpH(CO), in the gas", "The ions of MoCp(CO)X, in the gas", "The ions of MoCpH(CO)ₙ, in the gas", "Ions by the loss of Cp from MCpH(CO), in the gas", "Ions by the loss of Cp from MoCp(CO)X, in the gas", "Ions by the loss of Cp from MoCpH(CO)ₙ, in the gas", "Ions by the loss of H from MCpH(CO), in the gas", "Ions by the loss of X from MoCp(CO)X, in the gas", "Ions by the loss of H from MoCpH(CO)ₙ, in the gas", "Ions by the loss of CO from MCpH(CO), in the gas", "Ions by the loss of CO from MoCp(CO)X, in the gas", "Ions by the loss of CO from MoCpH(CO)ₙ, in the gas"], "method": {"program": "PySCF 2.15.1, with density fitting. Our own code converges most of its orbitals, by direct minimisation, moves the atoms, and does some of its sums in a faster order.", "structures": "Relaxed in ωB97X-D3(BJ) and def2-TZVP (def2-SVP on C and H past 12 atoms), with core potentials beyond Kr, and with diffuse s and p functions for an anion. Differences of its forces gave the harmonic vibrations. Hirshfeld's charges and spins rest on spherical, spin-restricted Hartree–Fock atoms in their ground configurations, with fractional fillings.", "search": "A neutral's shapes, conformers and spins were searched with the learned potential OrbMol-v2, and then with DFT. Each ion was relaxed in its likely spins, first in def2-SVP, from the neutral's structure, from forms that the potential proposed and, with up to 8 atoms, from stretched and bent ones. It's the lowest form that any start reached, even if its bonds changed. Other isomers weren't searched for, and may lie lower.", "energies": "Differences of single points on those structures, with all electrons and scalar relativity (X2C), in x2c-TZVPPall with diffuse s, p and d functions (on H, x2c-TZVPall with a diffuse s). Each electronic state is the lowest found in ωB97X-D3(BJ), and the other methods start from it. Open shells are unrestricted, and so is a singlet where that was found to lower it. The main method is ωB97M-V, whose VV10 term is added after convergence, and B2GP-PLYP is a double hybrid. Each species has the spin that is lowest in ωB97M-V, unless all three other functionals put another lower. PBE0, and r²SCAN more so, tend to spread a hole or an extra electron too widely, which makes such ions too stable. An anion counts only if it holds its electron, in ωB97M-V and at its own structure, since the energy of one that doesn't depends on the basis.", "CCSD(T)": "On BHandHLYP's determinant of the same state, in x2c-QZVPPall with diffuse s to f functions (on H, x2c-TZVPPall with diffuse s and p). The empty orbitals are cut to the natural ones with fillings over about 10⁻⁴, and MP2 adds the rest. The valence is correlated, with the outer core of groups 1 to 12 and the filled d shell of groups 13 and 14. It isn't extrapolated to a complete basis.", "shared_terms": "Every method's value includes the same spin–orbit shift, from two-component X2C with Boettger's screening, in a split-valence basis, with 30% exact and 70% non-collinear Slater exchange, whose spin part is scaled where a transition metal's spin would otherwise change. In tests that scaling itself lowered a state by up to 0.14 eV (2% of an ionisation energy), and which states had it isn't recorded. The shift can also miss much of a degenerate level's lowering, which matters most in small radicals of heavy metals. Adiabatic values and thresholds are for 0 K, with the same unscaled zero-point energies. Vertical ones have none. An affinity is positive where the anion lies below the neutral.", "neutrals_whose_search_was_refined_in_PBE0-D3(BJ)_in_dft": ["Cp", "CO"]}, "checks_against_measurements": ["On 24 measured vertical ionisation energies of transition metals' compounds (d⁰ and d¹⁰ halides and oxides, metallocenes and two carbonyls), ωB97M-V is off by a mean of 0.22 eV (2.3%), which passes the limit of 5% that was set beforehand, as do its trends. It had no case like this one, so this counts as unchecked.", "On 23 measured adiabatic ionisation energies of transition metals' compounds (small oxides, carbonyls, Cp compounds and three monofluorides), ωB97M-V is off by a mean of 0.22 eV (2.9%), which passes the limit of 5% that was set beforehand, as do its trends. It had no case like this one, so this counts as unchecked.", "On 36 measured adiabatic electron affinities of transition metals' compounds (mostly oxides and carbonyls, with only two halides), ωB97M-V is off by a mean of 0.20 eV (9.8%), which passes the limit of 12% that was set beforehand, as do its trends. It had no case like this one, so this counts as unchecked.", "On 14 measured vertical detachment energies (two thirds of them of metal halides' closed-shell anions), ωB97M-V is off by a mean of 0.13 eV (2.7%), but that is too few to judge. It gave no value for 1 more. Its mean signed error is -2.0%, and its largest is 0.22 eV. Its differences between related molecules are 17% off, and 5 of the 5 that are clearly not zero have the right sign. The other methods' mean errors are PBE0-D3(BJ) 11.1% on 14, r²SCAN-D4 15.0% on 14, B2GP-PLYP-D3(BJ) 5.4% on 14, CCSD(T) 1.2% on 14.", "On 16 measured thresholds of dissociative ionisation (of halomethanes, three hydrides and three carbonyls), ωB97M-V is off by a mean of 0.25 eV (2.1%), which passes the limit of 3% that was set beforehand, as do its trends. It had no case like this one, so this counts as unchecked.", "Vertical affinities and the other thresholds have no check of their own."], "check_of_the_search": "120 of these molecules, of up to 25 atoms, were drawn at random and calculated again from other starts, with twice the search. Of 63 main-group ones, 59 kept their ionisation energies and adiabatic affinity within 0.05 eV (about 0.5% of an ionisation energy), and in 1 a value changed by over 0.2 eV or only one search found the ion. Of 57 with a transition metal, 54 kept their ionisation energies and adiabatic affinity within 0.05 eV (about 0.5% of an ionisation energy), and in none a value changed by over 0.2 eV or only one search found the ion.", "check_in_a_second_code": "Psi4 1.11 repeated ωB97M-V's single points for 56 small molecules drawn at random, from its own first guess and with no search for the electronic state. Of 99 adiabatic ionisation energies and affinities, 88 agree within 0.02 eV (about 0.2% of an ionisation energy, or 1% of an affinity), and 9 differ by over 0.1 eV. In 8 of those Psi4's total energies are the higher, as they would be if it stopped in a higher state. The median difference is 0.3 meV. ", "doubts": ["Some of these results are doubtful; see the notes after them."], "ionisation": {"vertical_ionisation_energy": {"eV": {"ωB97M-V": 6.87, "PBE0-D3(BJ)": 6.85, "r²SCAN-D4": 6.84, "B2GP-PLYP-D3(BJ)": 6.99, "CCSD(T)": 6.97}, "agreement": "They agree on its sign, and span 0.15 eV (2% of ωB97M-V's).", "of_which_eV": {"spin–orbit": 0.0}}, "adiabatic_ionisation_energy": {"eV": {"ωB97M-V": 6.66, "PBE0-D3(BJ)": 6.68, "r²SCAN-D4": 6.72, "B2GP-PLYP-D3(BJ)": 6.8, "CCSD(T)": 6.77}, "agreement": "They agree on its sign, and span 0.14 eV (2% of ωB97M-V's).", "of_which_eV": {"zero-point": 0.02, "spin–orbit": 0.0}}, "the_ion's_relaxation_from_the_neutral's_structure_in_ωB97M-V_eV": -0.24, "the_orbital_that_is_emptied_in_ωB97M-V": {"percent_on": {"Mo 4d": 75, "C 2p": 12, "O 2p": 10}, "rms_radius_Å": 1.6, "without_that_electron_it_is_a": "doublet"}}, "attachment": {"vertical_electron_affinity": {"eV": {"ωB97M-V": 0.88, "PBE0-D3(BJ)": 0.99, "r²SCAN-D4": 1.09, "B2GP-PLYP-D3(BJ)": 1.03, "CCSD(T)": 1.01}, "agreement": "They agree on its sign, and span 0.21 eV (24% of ωB97M-V's).", "of_which_eV": {"spin–orbit": 0.01}}, "adiabatic_electron_affinity": {"eV": {"ωB97M-V": 1.27, "PBE0-D3(BJ)": 1.35, "r²SCAN-D4": 1.42, "B2GP-PLYP-D3(BJ)": 1.38, "CCSD(T)": 1.39}, "agreement": "They agree on its sign, and span 0.15 eV (12% of ωB97M-V's).", "of_which_eV": {"zero-point": 0.08, "spin–orbit": 0.0}}, "anion's_vertical_detachment_energy": {"eV": {"ωB97M-V": 1.68, "PBE0-D3(BJ)": 1.68, "r²SCAN-D4": 1.68, "B2GP-PLYP-D3(BJ)": 1.88, "CCSD(T)": 1.84}, "agreement": "They agree on its sign, and span 0.20 eV (12% of ωB97M-V's).", "of_which_eV": {"spin–orbit": 0.0}}, "the_ion's_relaxation_from_the_neutral's_structure_in_ωB97M-V_eV": -0.31, "the_extra_electron's_orbital_in_the_relaxed_anion_in_ωB97M-V": {"percent_on": {"Mo 4d": 66, "C 2p": 17, "O 2p": 13}, "rms_radius_Å": 1.7, "without_that_electron_it_is_a": "triplet"}}, "breaking": {"a_threshold_is": "The least energy that an electron has to bring, for two parts at rest in their lowest forms. An ion can appear later than that, since no barrier or rate of breaking is calculated, and attachment happens only at the molecule's resonances, which aren't calculated either. A negative threshold means that the step gives out energy. To break a bond into neutrals or an ion pair, an electron usually has to excite the molecule first, which can take several eV more than the energy given. Only the breaks that are listed were calculated, and another, such as one within a ligand or the loss of H2 or HX, may need less.", "breaks": [{"parts": [{"species": "MoH(CO)", "name": "carbonylhydridomolybdenum", "spins": {"MoH(CO)": "sextet", "MoH(CO)⁺": "quintet", "MoH(CO)⁻": "quintet"}, "in_ωB97M-V_eV": {"adiabatic ionisation energy": 6.98, "adiabatic electron affinity": 0.92}}, {"species": "Cp", "name": "cyclopentadienyl radical", "spins": {"Cp": "doublet", "Cp⁺": "triplet", "Cp⁻": "singlet"}, "in_ωB97M-V_eV": {"adiabatic ionisation energy": 8.32, "adiabatic electron affinity": 1.78}}], "thresholds": [{"bond dissociation energy at 0 K": "MoCpH(CO) → MoH(CO) + Cp", "eV": {"ωB97M-V": 3.96, "PBE0-D3(BJ)": 3.9, "r²SCAN-D4": 3.82, "B2GP-PLYP-D3(BJ)": 4.45, "CCSD(T)": 4.25}, "agreement": "They agree on its sign, and span 0.63 eV (16% of ωB97M-V's).", "of_which_eV": {"zero-point": -0.29, "spin–orbit": 0.01}}, {"dissociative ionisation": "e⁻ + MoCpH(CO) → MoH(CO)⁺ + Cp + 2 e⁻", "eV": {"ωB97M-V": 10.95, "PBE0-D3(BJ)": 11.0, "r²SCAN-D4": 11.02, "B2GP-PLYP-D3(BJ)": 11.45, "CCSD(T)": 11.31}, "agreement": "They agree on its sign, and span 0.50 eV (5% of ωB97M-V's).", "of_which_eV": {"zero-point": -0.26, "spin–orbit": 0.01}, "dissociation_energy_of_MoCpH(CO)⁺_into_these_in_ωB97M-V_eV": 4.29}, {"dissociative ionisation": "e⁻ + MoCpH(CO) → MoH(CO) + Cp⁺ + 2 e⁻", "eV": {"ωB97M-V": 12.28, "PBE0-D3(BJ)": 12.14, "r²SCAN-D4": 12.02, "B2GP-PLYP-D3(BJ)": 12.63, "CCSD(T)": 12.64}, "agreement": "They agree on its sign, and span 0.62 eV (5% of ωB97M-V's).", "of_which_eV": {"zero-point": -0.21, "spin–orbit": 0.01}, "dissociation_energy_of_MoCpH(CO)⁺_into_these_in_ωB97M-V_eV": 5.62}, {"dissociative attachment": "e⁻ + MoCpH(CO) → MoH(CO)⁻ + Cp", "eV": {"ωB97M-V": 3.05, "PBE0-D3(BJ)": 2.82, "r²SCAN-D4": 2.68, "B2GP-PLYP-D3(BJ)": 3.55, "CCSD(T)": 3.18}, "agreement": "They agree on its sign, and span 0.87 eV (29% of ωB97M-V's).", "of_which_eV": {"zero-point": -0.32, "spin–orbit": 0.01}, "dissociation_energy_of_MoCpH(CO)⁻_into_these_in_ωB97M-V_eV": 4.32}, {"dissociative attachment": "e⁻ + MoCpH(CO) → MoH(CO) + Cp⁻", "eV": {"ωB97M-V": 2.18, "PBE0-D3(BJ)": 2.16, "r²SCAN-D4": 2.13, "B2GP-PLYP-D3(BJ)": 2.61, "CCSD(T)": 2.44}, "agreement": "They agree on its sign, and span 0.48 eV (22% of ωB97M-V's).", "of_which_eV": {"zero-point": -0.29, "spin–orbit": 0.01}, "dissociation_energy_of_MoCpH(CO)⁻_into_these_in_ωB97M-V_eV": 3.45}, {"ion pair": "e⁻ + MoCpH(CO) → MoH(CO)⁺ + Cp⁻ + e⁻", "eV": {"ωB97M-V": 9.17, "PBE0-D3(BJ)": 9.27, "r²SCAN-D4": 9.33, "B2GP-PLYP-D3(BJ)": 9.62, "CCSD(T)": 9.49}, "agreement": "They agree on its sign, and span 0.45 eV (5% of ωB97M-V's).", "of_which_eV": {"zero-point": -0.26, "spin–orbit": 0.01}}]}, {"parts": [{"species": "MoCp(CO)", "name": "carbonyl(cyclopentadienyl)molybdenum", "spins": {"MoCp(CO)": "doublet", "MoCp(CO)⁺": "triplet", "MoCp(CO)⁻": "quintet"}, "in_ωB97M-V_eV": {"adiabatic ionisation energy": 6.35, "adiabatic electron affinity": 0.77}}, {"species": "H", "name": "hydrogen atom", "spins": {"H": "doublet", "H⁺": "singlet", "H⁻": "singlet"}, "in_ωB97M-V_eV": {"adiabatic ionisation energy": 13.45, "adiabatic electron affinity": 0.76}}], "thresholds": [{"bond dissociation energy at 0 K": "MoCpH(CO) → MoCp(CO) + H", "eV": {"ωB97M-V": 2.76, "PBE0-D3(BJ)": 2.59, "r²SCAN-D4": 2.68, "B2GP-PLYP-D3(BJ)": 2.69, "CCSD(T)": 2.78}, "agreement": "They agree on its sign, and span 0.19 eV (7% of ωB97M-V's).", "of_which_eV": {"zero-point": -0.22, "spin–orbit": -0.01}}, {"dissociative ionisation": "e⁻ + MoCpH(CO) → MoCp(CO)⁺ + H + 2 e⁻", "eV": {"ωB97M-V": 9.11, "PBE0-D3(BJ)": 9.0, "r²SCAN-D4": 9.13, "B2GP-PLYP-D3(BJ)": 9.18, "CCSD(T)": 9.28}, "agreement": "They agree on its sign, and span 0.28 eV (3% of ωB97M-V's).", "of_which_eV": {"zero-point": -0.21, "spin–orbit": 0.01}, "dissociation_energy_of_MoCpH(CO)⁺_into_these_in_ωB97M-V_eV": 2.45}, {"dissociative ionisation": "e⁻ + MoCpH(CO) → MoCp(CO) + H⁺ + 2 e⁻", "eV": {"ωB97M-V": 16.21, "PBE0-D3(BJ)": 16.23, "r²SCAN-D4": 16.29, "B2GP-PLYP-D3(BJ)": 16.27, "CCSD(T)": 16.38}, "agreement": "They agree on its sign, and span 0.17 eV (1% of ωB97M-V's).", "of_which_eV": {"zero-point": -0.22, "spin–orbit": -0.01}, "dissociation_energy_of_MoCpH(CO)⁺_into_these_in_ωB97M-V_eV": 9.55}, {"dissociative attachment": "e⁻ + MoCpH(CO) → MoCp(CO)⁻ + H", "eV": {"ωB97M-V": 1.99, "PBE0-D3(BJ)": 1.82, "r²SCAN-D4": 1.78, "B2GP-PLYP-D3(BJ)": 2.05, "CCSD(T)": 1.98}, "agreement": "They agree on its sign, and span 0.27 eV (14% of ωB97M-V's).", "of_which_eV": {"zero-point": -0.28, "spin–orbit": 0.01}, "dissociation_energy_of_MoCpH(CO)⁻_into_these_in_ωB97M-V_eV": 3.26}, {"dissociative attachment": "e⁻ + MoCpH(CO) → MoCp(CO) + H⁻", "eV": {"ωB97M-V": 1.99, "PBE0-D3(BJ)": 2.01, "r²SCAN-D4": 2.0, "B2GP-PLYP-D3(BJ)": 2.18, "CCSD(T)": 2.06}, "agreement": "They agree on its sign, and span 0.19 eV (10% of ωB97M-V's).", "of_which_eV": {"zero-point": -0.22, "spin–orbit": -0.01}, "dissociation_energy_of_MoCpH(CO)⁻_into_these_in_ωB97M-V_eV": 3.27}, {"ion pair": "e⁻ + MoCpH(CO) → MoCp(CO)⁺ + H⁻ + e⁻", "eV": {"ωB97M-V": 8.35, "PBE0-D3(BJ)": 8.42, "r²SCAN-D4": 8.45, "B2GP-PLYP-D3(BJ)": 8.67, "CCSD(T)": 8.56}, "agreement": "They agree on its sign, and span 0.32 eV (4% of ωB97M-V's).", "of_which_eV": {"zero-point": -0.21, "spin–orbit": 0.01}}]}, {"parts": [{"species": "MoCpH", "name": "(cyclopentadienyl)hydridomolybdenum", "spins": {"MoCpH": "triplet", "MoCpH⁺": "quartet", "MoCpH⁻": "sextet"}, "in_ωB97M-V_eV": {"adiabatic ionisation energy": 6.33, "adiabatic electron affinity": 0.84}}, {"species": "CO", "name": "carbon monoxide", "spins": {"CO": "singlet", "CO⁺": "doublet"}, "in_ωB97M-V_eV": {"adiabatic ionisation energy": 14.21}, "notes": ["No form of CO⁻ was found that holds its electron and lies less than 1 eV above CO, in ωB97X-D3(BJ) and without zero-point energy."]}], "thresholds": [{"bond dissociation energy at 0 K": "MoCpH(CO) → MoCpH + CO", "eV": {"ωB97M-V": 1.68, "PBE0-D3(BJ)": 1.94, "r²SCAN-D4": 2.09, "B2GP-PLYP-D3(BJ)": 2.03, "CCSD(T)": 1.85}, "agreement": "They agree on its sign, and span 0.41 eV (24% of ωB97M-V's).", "of_which_eV": {"zero-point": -0.2, "spin–orbit": 0.0}}, {"dissociative ionisation": "e⁻ + MoCpH(CO) → MoCpH⁺ + CO + 2 e⁻", "eV": {"ωB97M-V": 8.01, "PBE0-D3(BJ)": 8.2, "r²SCAN-D4": 8.34, "B2GP-PLYP-D3(BJ)": 8.38, "CCSD(T)": 8.26}, "agreement": "They agree on its sign, and span 0.37 eV (5% of ωB97M-V's).", "of_which_eV": {"zero-point": -0.14, "spin–orbit": 0.0}, "dissociation_energy_of_MoCpH(CO)⁺_into_these_in_ωB97M-V_eV": 1.35}, {"dissociative ionisation": "e⁻ + MoCpH(CO) → MoCpH + CO⁺ + 2 e⁻", "eV": {"ωB97M-V": 15.89, "PBE0-D3(BJ)": 15.92, "r²SCAN-D4": 15.92, "B2GP-PLYP-D3(BJ)": 16.06, "CCSD(T)": 15.85}, "agreement": "They agree on its sign, and span 0.21 eV (1% of ωB97M-V's).", "of_which_eV": {"zero-point": -0.19, "spin–orbit": 0.0}, "dissociation_energy_of_MoCpH(CO)⁺_into_these_in_ωB97M-V_eV": 9.23}, {"dissociative attachment": "e⁻ + MoCpH(CO) → MoCpH⁻ + CO", "eV": {"ωB97M-V": 0.83, "PBE0-D3(BJ)": 1.07, "r²SCAN-D4": 1.08, "B2GP-PLYP-D3(BJ)": 1.3, "CCSD(T)": 0.96}, "agreement": "They agree on its sign, and span 0.47 eV (57% of ωB97M-V's).", "of_which_eV": {"zero-point": -0.25, "spin–orbit": 0.01}, "dissociation_energy_of_MoCpH(CO)⁻_into_these_in_ωB97M-V_eV": 2.11}, {"ion pair": "e⁻ + MoCpH(CO) → MoCpH⁻ + CO⁺ + e⁻", "eV": {"ωB97M-V": 15.05, "PBE0-D3(BJ)": 15.04, "r²SCAN-D4": 14.91, "B2GP-PLYP-D3(BJ)": 15.33, "CCSD(T)": 14.96}, "agreement": "They agree on its sign, and span 0.42 eV (3% of ωB97M-V's).", "of_which_eV": {"zero-point": -0.24, "spin–orbit": 0.01}}]}], "notes": ["In ωB97M-V the lowest dissociative ionisation here is e⁻ + MoCpH(CO) → MoCpH⁺ + CO + 2 e⁻, at 8.01 eV. It's the lowest in the other methods too.", "In ωB97M-V the lowest dissociative attachment here is e⁻ + MoCpH(CO) → MoCpH⁻ + CO, at 0.83 eV. It's the lowest in the other methods too."]}, "structures": [{"species": "MoCpH(CO)", "spin": "singlet", "spins_relaxed": ["singlet", "triplet", "quintet"], "electronic_energies_of_other_low_spins_over_this_one_eV": {"triplet": {"ωB97M-V": 0.17, "PBE0-D3(BJ)": 0.14, "r²SCAN-D4": 0.12, "B2GP-PLYP-D3(BJ)": 0.32}, "quintet": {"ωB97M-V": 0.21, "PBE0-D3(BJ)": 0.13, "r²SCAN-D4": 0.13, "B2GP-PLYP-D3(BJ)": 0.47}}, "starts_relaxed": {"by the learned potential": 126, "by DFT": 5}, "in_ωB97X-D3(BJ)": {"parts": [{"part": "Mo", "count": 1, "Hirshfeld_charge_e": 0.42}, {"part": "Cp", "count": 1, "distances_Å": {"Mo–C": [2.19, 2.212, 2.287, 2.311, 2.385]}, "Hirshfeld_charge_e": -0.07}, {"part": "H", "count": 1, "distances_Å": {"Mo–H": 1.682}, "Hirshfeld_charge_e": -0.12}, {"part": "CO", "count": 1, "distances_Å": {"Mo–C": 1.925}, "Hirshfeld_charge_e": -0.23}], "angles_degrees": {"C–Mo–Cp": [122], "C–Mo–H": [78], "Cp–Mo–H": [103]}, "zero_point_energy_eV": 2.748, "atoms_Å": "Mo 0.000 0.000 0.000; C 1.656 -0.581 1.347; C 2.197 0.476 0.538; C 2.242 0.052 -0.812; C 1.699 -1.259 -0.870; C 1.344 -1.667 0.459; H 1.588 -0.602 2.433; H 2.525 1.451 0.903; H 2.600 0.637 -1.659; H 1.605 -1.868 -1.767; H 0.976 -2.650 0.751; H -0.670 -1.040 -1.140; C -1.427 -0.820 0.999; O -2.165 -1.439 1.646"}}, {"species": "MoCpH(CO)⁺", "spin": "doublet", "⟨S²⟩_in_ωB97M-V": 0.76, "spins_relaxed": ["doublet", "quartet"], "electronic_energies_of_other_low_spins_over_this_one_eV": {"quartet": {"ωB97M-V": 0.18, "PBE0-D3(BJ)": 0.2, "r²SCAN-D4": 0.24, "B2GP-PLYP-D3(BJ)": 0.3}}, "starts_relaxed": {"by the learned potential": 48, "by DFT": 6}, "in_ωB97X-D3(BJ)": {"parts": [{"part": "Mo", "count": 1, "Hirshfeld_charge_e": 0.67, "Hirshfeld_spin": 0.83}, {"part": "Cp", "count": 1, "distances_Å": {"Mo–C": [2.186, 2.193, 2.274, 2.276, 2.347]}, "Hirshfeld_charge_e": 0.32, "Hirshfeld_spin": 0.06}, {"part": "H", "count": 1, "distances_Å": {"Mo–H": 1.651}, "Hirshfeld_charge_e": -0.07, "Hirshfeld_spin": 0.0}, {"part": "CO", "count": 1, "distances_Å": {"Mo–C": 2.046}, "Hirshfeld_charge_e": 0.08, "Hirshfeld_spin": 0.12}], "angles_degrees": {"C–Mo–Cp": [117], "C–Mo–H": [80], "Cp–Mo–H": [98]}, "zero_point_energy_eV": 2.769, "atoms_Å": "Mo 0.000 0.000 0.000; C 1.342 -0.403 1.678; C 2.040 0.542 0.846; C 2.312 -0.070 -0.398; C 1.766 -1.384 -0.380; C 1.182 -1.606 0.912; H 1.059 -0.260 2.721; H 2.312 1.562 1.128; H 2.801 0.403 -1.252; H 1.831 -2.116 -1.184; H 0.746 -2.543 1.257; H -0.305 -1.189 -1.104; C -1.602 -0.913 0.887; O -2.384 -1.546 1.405"}}, {"species": "MoCpH(CO)⁻", "spin": "doublet", "⟨S²⟩_in_ωB97M-V": 0.76, "spins_relaxed": ["doublet", "quartet"], "electronic_energies_of_other_low_spins_over_this_one_eV": {"quartet": {"ωB97M-V": 0.12, "PBE0-D3(BJ)": 0.16, "r²SCAN-D4": 0.18, "B2GP-PLYP-D3(BJ)": 0.37}}, "starts_relaxed": {"by the learned potential": 52, "by DFT": 4}, "in_ωB97X-D3(BJ)": {"parts": [{"part": "Mo", "count": 1, "Hirshfeld_charge_e": 0.2, "Hirshfeld_spin": 0.9}, {"part": "Cp", "count": 1, "distances_Å": {"Mo–C": [2.312, 2.315, 2.331, 2.333, 2.404]}, "Hirshfeld_charge_e": -0.44, "Hirshfeld_spin": 0.13}, {"part": "H", "count": 1, "distances_Å": {"Mo–H": 1.834}, "Hirshfeld_charge_e": -0.27, "Hirshfeld_spin": 0.0}, {"part": "CO", "count": 1, "distances_Å": {"Mo–C": 1.892}, "Hirshfeld_charge_e": -0.48, "Hirshfeld_spin": -0.03}], "angles_degrees": {"C–Mo–Cp": [120], "C–Mo–H": [105], "Cp–Mo–H": [134]}, "zero_point_energy_eV": 2.666, "atoms_Å": "Mo 0.000 0.000 0.000; C 1.696 -0.071 1.569; C 2.048 0.930 0.609; C 2.294 0.309 -0.650; C 2.011 -1.079 -0.482; C 1.675 -1.330 0.885; H 1.513 0.087 2.631; H 2.135 1.999 0.816; H 2.588 0.805 -1.574; H 2.064 -1.836 -1.267; H 1.470 -2.302 1.333; H -0.942 0.795 -1.357; C -1.307 -0.647 1.206; O -1.949 -1.125 2.086"}}], "notes_on_the_results": {"doubts": ["ωB97M-V is 0.36 eV from CCSD(T) for e⁻ + MoCpH(CO) → MoH(CO) + Cp⁺ + 2 e⁻ (and over 0.35 eV for 1 more threshold), so the main value is unsure.", "CCSD(T) is unsure, since its triples move it by 0.97 eV for e⁻ + MoCpH(CO) → MoH(CO) + Cp⁺ + 2 e⁻ (and over 0.6 eV for 8 more thresholds).", "The quartet of MoCpH(CO)⁻ lies too close to its doublet to be sure of its spin.", "The methods disagree on the spin of MoH(CO)⁻: the singlet is lower in B2GP-PLYP-D3(BJ), by up to 0.09 eV. The relaxed MoH(CO)⁻ is taken as the quintet in every method.", "In the reference determinant of B2GP-PLYP-D3(BJ), MoH(CO)⁻ is a mixture of spins (⟨S²⟩ is 6.49, against 6.00 for a pure quintet), which makes B2GP-PLYP-D3(BJ) less sure.", "The sextet of MoCp(CO) lies too close to its doublet to be sure of its spin.", "In the reference determinant of B2GP-PLYP-D3(BJ), MoCp(CO) is a mixture of spins (⟨S²⟩ is 0.91, against 0.75 for a pure doublet), which makes B2GP-PLYP-D3(BJ) less sure.", "The triplet of MoCp(CO)⁻ lies too close to its quintet to be sure of its spin.", "The methods disagree on the spin of MoCp(CO)⁻: the singlet is lower in B2GP-PLYP-D3(BJ), by up to 0.10 eV. The relaxed MoCp(CO)⁻ is taken as the quintet in every method.", "The quintet of MoCpH lies too close to its triplet to be sure of its spin."]}, "run_times": ["search over shapes, conformers and spins, with the learned potential OrbMol-v2, 4 runs (4 to 14 atoms): 19 to 134 s each on 4 vCPUs (AMD EPYC, Intel Xeon).", "ωB97X-D3(BJ) relaxations of a neutral species, with its vibrations, and its single points in four functionals and with spin–orbit coupling, and its ions at that structure, its Hartree–Fock orbitals and its dipole in small fields, in PySCF, 3 runs (12 to 14 atoms): 1,597 to 2,558 s each on 8 vCPUs (AMD EPYC).", "CCSD(T) in a quadruple-zeta basis, in PySCF, 12 runs (13 to 14 atoms): 1,694 to 13,945 s each on 32 vCPUs (AMD EPYC, Intel Xeon).", "search over the ions' shapes, conformers and spins, with the learned potential OrbMol-v2, 5 runs (4 to 14 atoms): 28 to 170 s each on 4 vCPUs (AMD EPYC, Intel Xeon).", "ωB97X-D3(BJ) relaxations of a cation, with its vibrations, and its single points in four functionals and with spin–orbit coupling, in PySCF, 3 runs (12 to 14 atoms): 1,095 to 1,625 s each on 8 vCPUs (AMD EPYC).", "ωB97X-D3(BJ) relaxations of an anion, with its vibrations, and its single points in four functionals and with spin–orbit coupling, in PySCF, 3 runs (12 to 14 atoms): 1,889 to 2,587 s each on 8 vCPUs (AMD EPYC).", "ωB97X-D3(BJ) relaxations of a neutral species, with its vibrations, and its single points in four functionals and with spin–orbit coupling, and its ions at that structure, its Hartree–Fock orbitals and its dipole in small fields, in PySCF, 4 runs (1 to 10 atoms): 6 to 519 s each on 4 vCPUs (AMD EPYC).", "CCSD(T) in a quadruple-zeta basis, in PySCF, 6 runs (4 to 10 atoms): 101 to 487 s each on 8 vCPUs (AMD EPYC, Intel Xeon).", "ωB97X-D3(BJ) relaxations of a cation, with its vibrations, and its single points in four functionals and with spin–orbit coupling, in PySCF, 4 runs (1 to 10 atoms): 4 to 537 s each on 4 vCPUs (AMD EPYC, Intel Xeon).", "ωB97X-D3(BJ) relaxations of an anion, with its vibrations, and its single points in four functionals and with spin–orbit coupling, in PySCF, 3 runs (1 to 10 atoms): 4 to 800 s each on 4 vCPUs (AMD EPYC).", "CCSD(T) in a quadruple-zeta basis, in PySCF, 5 runs (1 to 2 atoms): 4 to 11 s each on 4 vCPUs (AMD EPYC).", "CCSD(T) in a quadruple-zeta basis, in PySCF, 6 runs (12 atoms): 993 to 3,353 s each on 16 vCPUs (AMD EPYC, Intel Xeon).", "ωB97X-D3(BJ) relaxations of an anion, in PySCF (2 atoms): 14 s on 4 vCPUs (AMD EPYC)."]}